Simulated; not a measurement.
{"formula": "LaAu2Ge2", "space_group": "I4/mmm", "property": "Bader charges", "method": {"name": "r²SCAN, with Bader's analysis of the density", "program": "our DFT code", "known_error": "In our tests on over 100 crystals, our DFT code's and VASP's mean charges of an element differed by 0.01 e in the median, and by about 0.3 e at most, in perchlorates, where our DFT code's match a calculation with all the electrons."}, "notes": ["A Bader charge is not an oxidation state: in a salt it's usually smaller, and in an alloy it also counts how the atoms share the space.", "Our own script averages the atoms' charges, and gives any maximum of the density on a bond between two like atoms of a non-metal or metalloid to those atoms.", "Electrons between the atoms, as in an electride, count as an atom's unless the density has a maximum there.", "The values leave out spin–orbit coupling."], "structure": {"cell": {"a": 4.469, "c": 10.49}, "sites": [["La", "2a", 0, 0, 0], ["Au", "4d", 0, 0.5, 0.25], ["Ge", "4e", 0, 0, 0.3825]], "relaxed_in": "r²SCAN", "starting_structure": "a calculated one from the Alexandria database"}, "values": {"mean_charges_e": {"La": 1.62, "Au": -0.7, "Ge": -0.11}, "mean_basin_volumes_Å3": {"La": 22.4, "Au": 22.7, "Ge": 18.5}}, "ground_state": {"method": "r²SCAN", "program": "our DFT code", "energy_above_hull_meV_per_atom": 0, "magnetic_order": "none"}, "run_times": {"this_property": ["Our DFT code, r²SCAN single point with Bader charges (5 atoms, 864 k-points): 20 s on 4 vCPUs (AMD EPYC)."]}}